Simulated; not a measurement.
{"formula": "Sc3Fe2Co7", "space_group": "R-3m", "property": "magnetocrystalline anisotropy and orbital moments", "method": {"name": "r²SCAN with spin–orbit coupling, in the projected form, by second variation, summed by tetrahedra, without the spins' canting", "program": "dft", "known_error": "On 20 ferromagnetic metals in our tests, given their measured structures and orders, it had the measured easy direction for 16 and the anisotropy constant within a factor of two for 10, but another order can reverse its sign. r²SCAN has no unique form for spins that can tilt. On 60 random magnets with small cells, in the DFT code but with smearing, older PAW data and coarser k-meshes, the spin–orbit part in its multicollinear form, which we trust less, differed from the projected form's by a median of 21%, and had the other sign for 6."}, "notes": ["The anisotropy field is 2K/M, the magnetic hardness is √(K/μ₀M²), and the bound on the energy product is for a coercivity as large as that field.", "The anisotropy is for 0 K, and includes the dipolar energy. We haven't tested the orbital moments against measurements.", "An element's sites are numbered as they come in the structure.", "The remaining notes are on the crystal's structure and ground state.", "r²SCAN puts the magnetic metals Cr, Fe and Co too low in energy beside many of their compounds, so one that has been made can seem unstable, most of all where that element is among its competing phases.", "r²SCAN can give a metal moments that are too large, or that the real one lacks, and can choose the wrong order."], "caution": "Some of these results are doubtful; see the notes after them.", "values": {"anisotropy_constant_MJ_per_m3": 0.28, "anisotropy_energy_meV_per_magnetic_atom": 0.032, "easy_axis": "c", "direction_is_clear_of_the_k_point_error": true, "anisotropy_field_T": 0.7, "magnetic_hardness_parameter": 0.59, "bound_on_the_energy_product_kJ_per_m3": 204, "spin_magnetisation_T": 1.01, "orbital_moments_μB": {"spins along c": {"Sc1": -0.022, "Sc2": -0.017, "Fe": 0.052, "Co1": 0.076, "Co2": 0.088}, "spins along a": {"Sc1": -0.015, "Sc2": -0.013, "Fe": 0.052, "Co1": 0.067, "Co2": 0.081}}}, "structure": {"cell": {"a": 4.923, "c": 23.162}, "sites": [["Sc", "3a", 0, 0, 0], ["Sc", "6c", 0, 0, 0.1426], ["Fe", "6c", 0, 0, 0.3337], ["Co", "3b", 0, 0, 0.5], ["Co", "18h", 0.1653, 0.8347, 0.2494]], "relaxed_in": "r²SCAN", "starting_structure": "a calculated one from the Alexandria database"}, "ground_state": {"method": "r²SCAN", "program": "dft", "energy_above_hull_meV_per_atom": 42, "magnetic_order": "ferromagnetic"}, "notes_on_the_results": {"notes": ["Spin–orbit coupling is added to the collinear state by second variation. In r²SCAN the spin moments within atomic spheres are Sc1 −0.42, Sc2 −0.43, Fe 2.82, Co1 1.81, Co2 1.68 μB. The magnetic atoms are taken to be those of Fe, Co1 and Co2.", "The easy axis is c. Spins at right angles to it, along a, cost 0.0318 meV per magnetic atom more, so K = 0.283 MJ/m³, to within about 0.024 from the k-points and how they are summed.", "In meV per magnetic atom, the energy along a less that along c is made of +0.0114 from spin–orbit coupling in second variation with smearing, +0.0050 from removing the smearing and +0.0154 from the dipolar fields between the atoms (without a sample's shape). Half the change in each element's spin–orbit energy is Sc +0.0007, Fe −0.0377, Co +0.0489. That splits what two elements cause together equally between them, and would add up to the first part if second order were exact.", "Orbital moments are means over a site's atoms, projected on orthogonalised (Löwdin) atomic orbitals, in second variation, and positive where parallel to the atom's spin.", "The elements' parts nearly cancel, so second variation may be far off a self-consistent result.", "The dipolar part is summed over the spin density of the run without spin–orbit coupling. It leaves out each atom's field on itself, taking an atom to be all the points that lie nearest to it. With touching spheres as the atoms, it would be +0.0160 meV per magnetic atom, in place of +0.0154.", "In its projected form, r²SCAN sees the spin density only along the direction that is being tested, so a tilt of the spins away from that direction has no exchange field. Symmetry lets the spins cant when they lie along some of these directions. The projected form leaves out the energy of that canting, which can exceed the whole anisotropy, and reverse its sign.", "The finest k-mesh has 2,048 points. The directions' energies are summed on it by tetrahedra, which have no smearing but converge more slowly with the k-mesh. The density, the spin and orbital moments and the elements' shares have a Gaussian smearing of 0.1 eV. The PAW data and the cutoff, of 561 eV, are the defaults of the DFT code."]}, "run_times": {"this_property": ["r²SCAN single point (12 atoms, 256 k-points, spin-polarised): 30 s on 4 vCPUs (Intel Xeon).", "NumPy and SciPy, dipolar sum over the spin density: 7 s on 4 vCPUs (Intel Xeon).", "r²SCAN single point with force-theorem magnetic anisotropy, continued from the converged state (12 atoms, 256 k-points, 2,048-point k-mesh for the non-self-consistent bands, spin-polarised): 3.9 min on 4 vCPUs (Intel Xeon).", "Together these used 18 vCPU-minutes."]}}